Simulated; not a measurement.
{"formula": "Cs2KSn2Br7", "space_group": "I4/mmm", "property": "orbital make-up of the electronic states", "method": {"name": "r²SCAN+rVV10, with Löwdin's projections of the states", "program": "our DFT code", "known_error": "In our tests on 61 crystals, our DFT code and VASP agreed within 0.05 eV on a centre and 1 point on a share nine times in ten, but another choice of orbitals often changes a share by 10 to 60% of itself, and typically moves a centre by 0.1 eV, or by 0.3 for an early metal's d and 0.7 for a metal's p."}, "notes": ["Our DFT code projects the states on free atoms' orbitals, made orthogonal by Löwdin's method, and our own script averages over energy, so counts and shares are approximate.", "A shell's centre is the mean energy of the middle 80% of its filled states, over all its element's atoms, and its marks are the means around their 10% and 90% points. Its count includes its share of the bonds, so a formally empty shell has one too.", "Energies are from the valence-band top, and states are counted down to −17 eV. A shell may have gaps between its marks, so its centre is a mean and needn't be a level. Weight in a distant band can pull a mark far out, and the centre too.", "The shares of the highest filled and the lowest empty state are means over any states that are degenerate with them. Those within 0.3 eV can differ, since a flatter band nearby can outweigh that state.", "The rest of the states lies in shells that aren't named, such as most elements' outer s, or in no orbital, as between the atoms. Most metals' empty p shells aren't projected on, so their neighbours' counts and shares take in part of that weight.", "The empty d shell of Cs isn't projected on, so the other atoms' shares take in part of that weight.", "These states are calculated without spin–orbit coupling, which would split Br 4p, Cs 5p and Sn 5p.", "The remaining notes are on the crystal's structure and ground state.", "With spin–orbit coupling a gap in r²SCAN+rVV10 is usually too narrow, so it needn't be nearer the real one than the gap without."], "caution": "The crystal's structure or ground state is in some doubt; see the notes after the results.", "structure": {"cell": {"a": 5.748, "c": 29.117}, "sites": [["Cs", "4e", 0, 0, 0.1787], ["K", "2a", 0, 0, 0], ["Sn", "4e", 0, 0, 0.4001], ["Br", "2b", 0, 0, 0.5], ["Br", "4e", 0, 0, 0.3003], ["Br", "8g", 0, 0.5, 0.0932]], "relaxed_in": "r²SCAN+rVV10", "starting_structure": "a calculated one from the Alexandria database"}, "values": {"filled_shells": {"Cs 5p": {"electrons_per_atom": 6.0, "centre_eV": -9.11, "lower_mark_eV": -9.1, "upper_mark_eV": -9.1}, "K 3p": {"electrons_per_atom": 6.0, "centre_eV": -15.17, "lower_mark_eV": -15.2, "upper_mark_eV": -15.1}, "Sn 5s": {"electrons_per_atom": 1.9, "centre_eV": -6.09, "lower_mark_eV": -9.5, "upper_mark_eV": -1.2}, "Sn 5p": {"electrons_per_atom": 1.6, "centre_eV": null, "lower_mark_eV": null, "upper_mark_eV": -2.6}, "Br 4p": {"electrons_per_atom": 5.5, "centre_eV": -3.45, "lower_mark_eV": -5.2, "upper_mark_eV": -2.5}}, "shares_within_0.3_eV_of_the_valence_band_top_percent": {"Br 4p": 52, "Sn 5s": 36, "Sn 5p": 9, "the rest": 3}, "shares_within_0.3_eV_of_the_conduction_band_bottom_percent": {"Sn 5p": 82, "Br 4p": 4, "the rest": 14}, "shares_of_the_highest_filled_state_percent": {"Br 4p": 56, "Sn 5s": 39, "Sn 5p": 3, "the rest": 2}, "shares_of_the_lowest_empty_state_percent": {"Sn 5p": 83, "Br 4p": 2, "the rest": 15}}, "ground_state": {"method": "r²SCAN+rVV10", "program": "our DFT code", "energy_above_hull_meV_per_atom": 53, "magnetic_order": "none"}, "repeats": [{"of": "the analysis of the shells", "report": ["Where the record gives no value, any figure that this repeat has for it isn't a value either.", "Our own script projected VASP's r²SCAN+rVV10 states of our DFT code's structure on free atoms' orbitals, made orthogonal by Löwdin's method, so counts and shares are approximate.", "Filled states per atom, of the shells that this analysis covers, with their centre, and in brackets their mean energies around the 10% and the 90% mark: Cs 5p, 6.0 electrons at −9.10 eV (−9.14 to −9.06); K 3p, 6.0 electrons at −15.19 eV (−15.24 to −15.16); Sn 5s, 1.9 electrons at −6.05 eV (−9.43 to −1.17); Sn 5p, 1.6 electrons at −5.94 eV (−15.82 to −2.54); Br 4p, 5.5 electrons at −3.44 eV (−5.17 to −2.54).", "Energies are from the valence-band top, and states are counted down to −17 eV. A shell may have gaps between its marks, and a little weight in a distant band can pull either one far out.", "The highest energy at which Cs 5p holds most of the states is −9.05 eV, and the next band begins 0.20 eV above that. The highest energy at which K 3p holds most of the states is −15.15 eV, and the next band begins 6.00 eV above that."]}, {"of": "the analysis of the band edges", "report": ["Where the record gives no value, any figure that this repeat has for it isn't a value either.", "Our own script projected VASP's r²SCAN+rVV10 states of our DFT code's structure on free atoms' orbitals, made orthogonal by Löwdin's method, so counts and shares are approximate.", "States within 0.3 eV of the valence-band top: 51% Br 4p, 37% Sn 5s, 9% Sn 5p and 3% in other orbitals. The highest filled state itself is 55% Br 4p, 40% Sn 5s and 3% Sn 5p.", "States within 0.3 eV of the conduction-band bottom: 82% Sn 5p, 4% Br 4p and 13% in other orbitals. The lowest empty state itself is 84% Sn 5p, 2% Br 4p and 14% in other orbitals.", "The analysis covers only Sn 5s, Sn 5p and Br 4p, so any other shell, such as the s of Cs and K, counts among the other orbitals, however large its part."]}], "notes_on_the_results": {"notes": ["Part of Sn 5p lies far down, among the s bands, which pull its lower mark down to −15.8 eV, and can pull its centre too, which comes out at −6.02 eV, so neither is given as a value.", "The highest energy at which Cs 5p holds most of the states is −9.03 eV, and the next band begins 0.15 eV above that. The highest energy at which K 3p holds most of the states is −15.13 eV, and the next band begins 5.95 eV above that.", "The remaining notes are on the crystal's structure and ground state.", "At its size, the gap in r²SCAN+rVV10 is typically 20 to 40% too narrow, by our tests, and can be under half the real one."]}, "run_times": {"this_property": ["Our DFT code, r²SCAN+rVV10 single point with density of states (12 atoms, 5×5×5 k-mesh, 10×10×10 k-mesh for the density of states): 25 s on 16 vCPUs (Intel Xeon)."]}}